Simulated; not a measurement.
{"formula": "Sr2GaSbO6", "space_group": "I4/m", "property": "vacancy", "of": {"defect": "Sb vacancy", "charge": 0}, "method": {"name": "r²SCAN supercell, relaxed in a fixed cell", "program": "dft", "known_error": "In 25 pure metals the vacancy's energy was 0.3 eV from the measured one on average and up to 1.1 eV off, and five vacancies other than O's in compounds with a gap were 0.2 to 1.1 eV too low; no alloy or metallic compound was checked, and of magnetic compounds only two oxides, whose O vacancies were 0.3 and 0.9 eV too high."}, "notes": ["It is in a supercell of 80 atoms that repeats every 11.1 Å.", "In the compound the chemical potential of Sb is at most its element's, and wherever it is lower, the vacancy costs less by as much.", "Only the neutral defect was calculated, though in a crystal with a gap a charged one may cost less.", "The values leave out spin–orbit coupling.", "The remaining notes are on the crystal's structure and ground state.", "The gap in r²SCAN is typically 20 to 30% too narrow, by our tests."], "caution": "Some of these results are doubtful; see the notes after them.", "values": {"formation_energy_with_its_atom_put_in_its_element_eV": 10.74, "the_same_with_no_atom_moved_eV": 13.54, "element_as": "rhombohedral Sb (space group R-3m)", "change_of_net_moment_muB": 1.0}, "structure": {"cell": {"a": 5.535, "c": 7.961}, "sites": [["Sr", "4d", 0, 0.5, 0.25], ["Ga", "2a", 0, 0, 0], ["Sb", "2b", 0, 0, 0.5], ["O", "4e", 0, 0, 0.2513], ["O", "8h", 0.2151, 0.2847, 0]], "relaxed_in": "r²SCAN", "starting_structure": "a calculated one from the Materials Project"}, "ground_state": {"method": "r²SCAN", "program": "dft", "energy_above_hull_meV_per_atom": 0, "magnetic_order": "none"}, "notes_on_the_results": {"notes": ["Those differ slightly, which adds to the error of any difference between the runs, and can by itself fail a check.", "Relaxing moves the nearest atoms: 6 O by between 0.88 Å inwards and 0.19 Å outwards. That counts only the distance from the site, and the whole move is up to 1.56 Å. The distances that shorten by 0.4 Å or more, to under 3.6 Å, are 3 Sr–Sr from 3.94 to 3.49 Å, 2 O–O from 2.80 to 1.37 Å, 1 O–Sr from 4.70 to 3.19 Å, 1 O–Sr from 4.70 to 3.46 Å, 1 Ga–O from 4.13 to 3.22 Å, 1 O–O from 2.80 to 2.26 Å and 5 more, which may include new bonds.", "The crystal's gap in r²SCAN is 2.25 eV, and the vacancy leaves 7.0 electrons in it, about 0.4 eV above the valence band (from 0.2 to 0.6 eV in this cell), and 1.0 empty states in it, about 0.9 eV above the valence band.", "Many real oxides, nitrides and halides trap a hole on one or two anions beside a cation's vacancy, and a functional without exact exchange tends to spread it. So such a vacancy's empty levels may lie much deeper in the gap, and nothing here shows that it is a shallow acceptor.", "A learned potential (PET-OMat) gave DFT its first guess. It also pushed the atoms around this vacancy to look for other minima, and the lowest that it reached in that way led DFT to the form that counts. Such a search can miss a still lower one. Seven further starting structures for DFT had a new bond or two between the vacancy's anions, or one anion moved into the empty site. Those gave no clearly lower form. Also relaxed: the same site from a starting structure with an anion in the empty site, 0.06 eV higher (its largest move is O's 1.68 Å, its shortest new contact is O–O at 1.34 Å and its highest filled level lies about 0.5 eV above the valence band); the same site from a starting structure with bonded anions, 0.40 eV higher (its largest move is O's 0.97 Å, its shortest new contact is O–O at 1.25 Å and its highest filled level lies about 0.4 eV above the valence band); the same site from a starting structure with bonded anions, 0.51 eV higher (its largest move is O's 1.63 Å, its shortest new contact is O–O at 1.39 Å and its highest filled level lies about 0.9 eV above the valence band); the same site from a starting structure with bonded anions, 0.87 eV higher; the same site from a starting structure with bonded anions, 1.56 eV higher; the same site from the undistorted crystal, 1.80 eV higher."]}, "run_times": {"this_property": ["The learned potential PET-OMat, relaxations of a supercell with a vacancy (79 atoms, 1 defect position): 2.0 min on 16 vCPUs (AMD EPYC).", "r²SCAN relaxation in a fixed cell, 19 runs (2×2×2 k-mesh): from 31 s (79 atoms, 7 steps) to 2.3 min (79 atoms, spin-polarised, 12 steps) on 16 vCPUs (AMD EPYC), summing to 24 min.", "r²SCAN single point, 24 runs (79 atoms, spin-polarised): from 26 s to 2.5 min (both of those: 2×2×2 k-mesh) on 16 vCPUs (AMD EPYC), summing to 20 min.", "r²SCAN single point, 2 runs (10 atoms): 7 s (4×4×4 k-mesh) and 8 s (128 k-points) on 4 vCPUs (Intel Xeon).", "r²SCAN single point (79 atoms, 2×2×2 k-mesh, spin-polarised): 1.8 min on 16 vCPUs (AMD EPYC).", "Together these used 13 vCPU-hours.", "Its runs, timed or not, include those on the perfect crystal, but not any shared ones behind its element's energy."]}}